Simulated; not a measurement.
{"material": "amorphous SiO₂/largely crystalline HfO₂ with an oxide layer of Ti, at 3.6×10¹⁴ cations/cm²", "family": "thinner and thicker dipole layers between amorphous silica and largely crystalline hafnia", "design": {"dopant": "Ti", "codopant": null, "share": 50, "cations": 4}, "added_cations_1e14_per_cm2": {"Ti": 3.63}, "method": "Learned potentials made this structure. NEP89 quenched the two films, and PET-MAD relaxed them, and then, with every mass set to 25 u, melted the middle of the stack at 5000 K, held it at 3200 K for 4.5 ps, cooled it to 1400 K in 9 ps and then to 100 K, and relaxed it. r²SCAN at 500 eV (PAW, Γ point, dipole correction) then relaxed it for up to 12 steps, towards 0.12 eV/Å. Atoms tagged 0 stayed where the potentials put them, and those tagged 2 moved as one body. The undoped stacks' and crystalline oxides' values were calculated beforehand in the DFT code, with the same PAW files. A threshold shift is the vacuum step of a blank, which is the same stack with a layer of HfO₂, less this stack's. The blank's layer has as many cations as this one. What HSE06 adds to the blank is taken from a blank with eight. No cell was tested for whether bonds still join the silica to the hafnia.", "check_against_measurements": "At this dose the method failed its check. With La, Al and Y, mean shifts from the blank were 0.165 V off, where predicting no shift gives 0.166, though the three came out in the measured order. From the stack with no layer, which wasn't the check's zero, they were 0.05 V off. The measured values were interpolated or scaled from other doses, and the other elements and quantities are unchecked at this one. Measured with Ti alone, in other stacks: about +0.25 V for 1 nm of its oxide (Maeng et al., Applied Physics Letters 96, 082905, 2010).", "limits": "There is no silicon channel, gate metal or fixed charge, and the layer was put at the interface by hand. The potentials have no explicit long-range electrostatics. PET-MAD's energies favour large dipoles more than r²SCAN's do, so it probably exaggerates differences between layers. The slab's free faces can set its gap. The melt's height is fixed by an assumed volume for each oxide, which the added thickness mostly repeats.", "note": "This is one small glass. Its step scatters from glass to glass by 0.6 to 1.2 V, depending on the layer, so only the mean of many is a prediction. A state's shares are as the DFT code divides it among the atoms, and another division would give other shares.", "zero_of_the_shifts": "The blank only adds HfO₂ to HfO₂, which should shift nothing, yet its vacuum step lies 0.21 ± 0.05 V from that of the stack with no layer, for an unknown cause. So the zero of these shifts is unsure by about that much, and those from the blank were mostly more negative than the measured ones. This layer's mean shift is negative from the blank and positive from the stack with no layer, so the calculation doesn't show which way it moves a threshold.", "threshold_shift_of_all_cells_V": {"mean": -0.083, "standard_error": 0.065, "cells": 126, "mean_from_the_stack_with_no_layer": 0.122}, "r2SCAN": {"vacuum_step_hafnia_less_silica_eV": -0.921, "slab_gap_eV": 3.478, "highest_filled_state_shares": {"O": 0.95, "Si": 0.0, "Hf": 0.04, "Ti": 0.02}, "lowest_empty_state_shares": {"O": 0.18, "Si": 0.0, "Hf": 0.03, "Ti": 0.78}, "threshold_shift_V": 0.002, "largest_force_left_eV_per_angstrom": 0.065, "dopants": {"Ti": {"effective_coordination_number": 3.95, "oxygen_bond_angstrom": 1.857, "share_of_its_oxygens_on_Si": 0.39, "share_of_its_oxygens_on_Hf": 0.61}}, "Si_O_Si_bridges": 43, "oxygens_on_one_Si": 9, "O_O_bonds": 0}, "structure_from_the_learned_potentials": {"cell_angstrom": [10.5, 10.5, 28.0], "elements": "O Si O Si O O O O O O Si O Si O O O O Si O Si O O O Si O O Si O O O O Si Si Si O O Si O Si O O O O O O O Si Si Si O Si O Si Si O Si O O O O Si O Si Si O O O O O O Si O O Hf O O Hf Hf Hf Hf O Hf O O Hf O Hf Hf Hf Hf O Hf O O O Hf O O Hf Hf O O O O O O O O O O O Hf Hf O O O O O Hf O Hf Hf O Hf Hf O O O Hf O O O O O O O Hf O O O O O O O O O Ti O Ti Ti O O O Ti O O", "tags": "011100111010010010100100011001100000111000110001110100000111101111111011211212222112122221111221122112222122121211212221211211122221121111121211111111111111", "positions_angstrom": [[3.092, 1.121, 7.687], [10.442, 8.748, 11.525], [5.339, 5.76, 9.914], [5.812, 8.865, 10.961], [2.183, 6.984, 5.896], [3.866, 6.94, 7.936], [1.487, 2.005, 9.88], [10.106, 8.221, 10.0], [3.15, 0.74, 11.435], [9.058, 6.115, 8.605], [2.78, 9.78, 10.805], [5.565, 9.463, 7.529], [1.804, 0.98, 8.652], [0.131, 5.715, 10.528], [3.583, 2.873, 5.873], [0.832, 9.074, 6.534], [8.097, 1.138, 10.228], [8.568, 6.41, 7.095], [2.13, 10.032, 9.34], [7.041, 9.083, 8.09], [3.903, 4.361, 8.17], [10.201, 7.441, 12.493], [1.005, 6.893, 8.207], [4.42, 4.039, 6.656], [9.868, 6.897, 6.205], [6.063, 7.467, 11.77], [8.628, 0.102, 15.165], [9.535, 0.22, 5.526], [8.294, 2.97, 8.156], [1.032, 1.711, 12.583], [4.185, 8.952, 10.725], [8.001, 0.454, 6.059], [0.483, 0.132, 6.261], [3.167, 1.306, 6.082], [6.786, 10.088, 5.321], [8.024, 4.979, 6.472], [2.813, 5.057, 11.663], [6.761, 4.89, 12.049], [8.113, 3.983, 12.134], [7.524, 7.674, 7.336], [7.779, 2.079, 5.88], [0.487, 0.898, 7.708], [6.782, 8.8, 9.643], [9.346, 4.916, 12.682], [7.997, 10.326, 7.588], [5.934, 3.531, 6.862], [3.774, 6.914, 6.292], [8.344, 2.54, 9.661], [2.128, 2.002, 11.422], [1.554, 9.086, 11.64], [7.532, 3.424, 6.804], [8.07, 1.54, 15.766], [3.947, 5.738, 9.043], [5.308, 9.598, 5.932], [4.627, 8.132, 5.58], [0.841, 7.464, 6.684], [4.285, 0.281, 5.514], [2.49, 3.157, 17.176], [6.352, 10.181, 11.727], [1.682, 1.728, 15.257], [0.529, 1.652, 14.136], [4.343, 5.45, 5.828], [10.348, 6.754, 9.347], [5.628, 5.916, 11.529], [8.57, 3.811, 10.543], [1.557, 5.521, 12.586], [2.808, 3.452, 11.532], [2.777, 5.715, 10.159], [10.114, 0.332, 14.536], [1.712, 0.873, 5.449], [0.025, 5.885, 12.14], [7.893, 2.44, 12.627], [3.822, 3.168, 20.672], [6.69, 8.408, 17.315], [0.239, 6.669, 17.012], [9.022, 8.414, 22.627], [1.516, 8.362, 17.253], [10.319, 3.163, 22.255], [2.408, 8.416, 21.154], [5.071, 3.164, 22.256], [6.542, 10.164, 20.864], [6.528, 1.601, 17.323], [2.771, 6.488, 17.256], [9.071, 6.663, 20.669], [9.432, 10.117, 18.467], [9.022, 1.416, 22.626], [10.319, 6.663, 22.254], [10.32, 10.163, 22.256], [7.656, 1.414, 21.151], [1.302, 4.932, 17.366], [2.887, 10.132, 17.094], [3.981, 3.196, 18.571], [5.196, 1.513, 18.859], [9.071, 10.162, 20.669], [3.773, 8.416, 22.63], [6.347, 5.12, 16.517], [10.49, 4.911, 18.915], [3.772, 4.92, 22.631], [2.406, 4.917, 21.155], [4.196, 6.668, 18.645], [7.751, 6.626, 17.056], [0.963, 4.914, 22.677], [3.772, 1.417, 22.629], [9.022, 4.915, 22.628], [1.294, 6.666, 20.866], [7.577, 3.442, 17.226], [9.073, 3.164, 20.668], [6.216, 8.413, 22.675], [10.413, 1.525, 18.438], [6.544, 3.163, 20.866], [10.015, 2.902, 14.275], [5.07, 10.163, 22.256], [1.568, 1.199, 17.232], [7.939, 8.506, 18.927], [6.215, 1.413, 22.678], [10.122, 3.736, 16.758], [1.293, 3.164, 20.868], [1.294, 10.166, 20.867], [7.657, 4.914, 21.151], [7.912, 1.334, 18.859], [2.406, 1.415, 21.155], [9.272, 6.624, 18.53], [2.384, 7.93, 15.318], [7.656, 8.414, 21.152], [4.184, 10.179, 18.595], [2.7, 4.878, 19.065], [5.751, 10.232, 17.061], [3.822, 10.165, 20.671], [5.07, 6.663, 22.255], [6.543, 6.663, 20.864], [3.822, 6.667, 20.671], [8.008, 4.985, 19.127], [7.684, 10.253, 13.925], [0.964, 8.414, 22.679], [0.385, 10.038, 16.987], [2.7, 1.376, 19.009], [9.153, 3.318, 18.591], [5.3, 8.402, 18.84], [5.206, 4.919, 18.336], [0.964, 1.413, 22.679], [5.236, 7.054, 16.673], [6.215, 4.913, 22.677], [2.727, 8.386, 18.973], [10.456, 8.395, 18.793], [5.052, 2.883, 16.669], [2.218, 4.989, 15.33], [3.327, 6.445, 15.447], [9.429, 9.965, 11.85], [7.904, 0.487, 12.202], [3.63, 3.461, 15.31], [8.367, 9.66, 16.53], [4.768, 5.07, 15.222], [4.212, 5.604, 12.311], [8.768, 3.36, 15.49], [3.939, 2.678, 13.931], [7.625, 4.607, 14.982]]}, "structure_after_r2SCAN": {"cell_angstrom": [10.5, 10.5, 28.0], "elements": "O Si O Si O O O O O O Si O Si O O O O Si O Si O O O Si O O Si O O O O Si Si Si O O Si O Si O O O O O O O Si Si Si O Si O Si Si O Si O O O O Si O Si Si O O O O O O Si O O Hf O O Hf Hf Hf Hf O Hf O O Hf O Hf Hf Hf Hf O Hf O O O Hf O O Hf Hf O O O O O O O O O O O Hf Hf O O O O O Hf O Hf Hf O Hf Hf O O O Hf O O O O O O O Hf O O O O O O O O O Ti O Ti Ti O O O Ti O O", "tags": "011100111010010010100100011001100000111000110001110100000111101111111011211212222112122221111221122112222122121211212221211211122221121111121211111111111111", "positions_angstrom": [[3.092, 1.121, 7.687], [10.572, 8.736, 11.564], [5.35, 5.772, 9.91], [5.944, 8.92, 11.024], [2.183, 6.984, 5.896], [3.866, 6.94, 7.936], [1.572, 2.057, 9.858], [10.165, 8.22, 10.048], [3.251, 0.799, 11.406], [9.058, 6.115, 8.605], [2.88, 9.824, 10.818], [5.565, 9.463, 7.529], [1.804, 0.98, 8.652], [0.162, 5.694, 10.5], [3.583, 2.873, 5.873], [0.832, 9.074, 6.534], [8.295, 1.15, 10.289], [8.568, 6.41, 7.095], [2.172, 10.057, 9.369], [7.041, 9.083, 8.09], [3.903, 4.361, 8.17], [10.374, 7.411, 12.509], [1.005, 6.893, 8.207], [4.42, 4.039, 6.656], [9.868, 6.897, 6.205], [6.169, 7.484, 11.76], [9.06, 0.78, 15.26], [9.535, 0.22, 5.526], [8.294, 2.97, 8.156], [1.302, 2.026, 12.597], [4.322, 9.056, 10.774], [8.001, 0.454, 6.059], [0.483, 0.132, 6.261], [3.167, 1.306, 6.082], [6.786, 10.088, 5.321], [8.024, 4.979, 6.472], [2.91, 5.085, 11.656], [6.746, 4.896, 12.085], [8.122, 4.029, 12.098], [7.524, 7.674, 7.336], [7.779, 2.079, 5.88], [0.487, 0.898, 7.708], [6.841, 8.884, 9.66], [9.341, 4.969, 12.606], [7.997, 10.326, 7.588], [5.934, 3.531, 6.862], [3.774, 6.914, 6.292], [8.372, 2.551, 9.666], [2.314, 2.117, 11.349], [1.68, 9.095, 11.655], [7.532, 3.424, 6.804], [8.589, 2.276, 15.78], [3.947, 5.738, 9.043], [5.308, 9.598, 5.932], [4.627, 8.132, 5.58], [0.841, 7.464, 6.684], [4.285, 0.281, 5.514], [3.28, 3.94, 17.15], [6.581, 10.134, 11.9], [2.122, 2.248, 15.275], [0.958, 2.149, 14.181], [4.343, 5.45, 5.828], [10.354, 6.758, 9.351], [5.665, 5.956, 11.522], [8.452, 3.879, 10.483], [1.59, 5.36, 12.556], [3.13, 3.499, 11.415], [2.788, 5.767, 10.163], [10.509, 0.87, 14.568], [1.712, 0.873, 5.449], [0.096, 5.851, 12.112], [8.051, 2.507, 12.642], [4.617, 3.995, 20.796], [7.413, 9.232, 17.49], [0.99, 7.48, 17.113], [9.818, 9.241, 22.75], [2.255, 9.195, 17.387], [11.114, 3.99, 22.379], [3.203, 9.242, 21.278], [5.866, 3.99, 22.38], [7.338, 10.99, 20.988], [7.278, 2.411, 17.493], [3.505, 7.346, 17.417], [9.867, 7.489, 20.793], [10.177, 10.93, 18.596], [9.817, 2.243, 22.75], [11.114, 7.49, 22.378], [11.116, 10.989, 22.379], [8.452, 2.24, 21.275], [2.07, 5.75, 17.414], [3.603, 10.97, 17.21], [4.713, 4.008, 18.674], [5.94, 2.357, 18.997], [9.866, 10.989, 20.793], [4.569, 9.243, 22.754], [7.132, 5.928, 16.681], [11.27, 5.719, 18.981], [4.568, 5.747, 22.755], [3.202, 5.743, 21.279], [4.954, 7.501, 18.783], [8.476, 7.456, 17.213], [1.759, 5.74, 22.801], [4.568, 2.244, 22.753], [9.818, 5.742, 22.751], [2.089, 7.492, 20.99], [8.384, 4.203, 17.372], [9.868, 3.991, 20.792], [7.011, 9.24, 22.799], [11.17, 2.345, 18.537], [7.34, 3.99, 20.99], [10.53, 3.469, 14.312], [5.866, 10.99, 22.38], [2.274, 2.012, 17.261], [8.706, 9.324, 19.073], [7.01, 2.24, 22.801], [10.919, 4.49, 16.814], [2.089, 3.991, 20.991], [2.089, 10.992, 20.99], [8.453, 5.74, 21.275], [8.678, 2.123, 18.993], [3.201, 2.242, 21.279], [10.039, 7.442, 18.646], [3.206, 8.8, 15.457], [8.452, 9.241, 21.276], [4.907, 11.017, 18.714], [3.442, 5.652, 19.151], [6.453, 11.054, 17.236], [4.617, 10.992, 20.795], [5.865, 7.49, 22.379], [7.338, 7.49, 20.988], [4.618, 7.493, 20.795], [8.79, 5.801, 19.237], [8.042, 10.69, 14.165], [1.76, 9.241, 22.803], [1.086, 10.837, 17.102], [3.446, 2.232, 19.103], [9.965, 4.132, 18.711], [6.051, 9.224, 19.01], [5.963, 5.76, 18.482], [1.76, 2.24, 22.803], [5.942, 7.891, 16.816], [7.01, 5.739, 22.801], [3.49, 9.242, 19.1], [11.224, 9.203, 18.918], [5.873, 3.788, 16.812], [3.074, 5.898, 15.452], [4.19, 7.37, 15.65], [9.589, 9.958, 11.977], [8.11, 0.545, 12.316], [4.474, 4.402, 15.444], [9.012, 10.461, 16.712], [5.636, 5.96, 15.282], [4.246, 5.744, 12.304], [9.476, 4.091, 15.629], [4.539, 3.457, 14.134], [8.412, 5.41, 15.174]]}, "run_times": ["melt and quench of 2 cells with the learned potential PET-MAD, 64 runs (156 atoms): 2,020 to 5,730 s each on 4 vCPUs (AMD EPYC, Intel Xeon).", "r²SCAN relaxation, 128 runs (156 atoms): 102 to 724 s each on 16 vCPUs (AMD EPYC, Intel Xeon).", "HSE06 single point, 4 runs (156 atoms): 364 to 575 s each on 16 vCPUs (AMD EPYC)."]}